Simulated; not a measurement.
{"formula": "CdP4", "space_group": "P2_1/c", "property": "relaxed structure and ground state", "method": {"name": "HSEsol", "program": "dft", "in_general": "The crystal is relaxed with density functional theory in a plane-wave PAW code, using HSEsol, a hybrid of PBEsol with a quarter of exact exchange at short range, with spin. DFT starts from a learned potential's guess (PET-MAD or PET-OMat) where that lies near the starting structure, and from the starting structure too where the guess goes far. A few collinear magnetic orders are tried wherever a moment survives, and the relaxation keeps the starting symmetry unless such an order lowers it. All this is at 0 K, for perfectly ordered crystals, without zero-point energy, spin–orbit coupling, a Hubbard U or long-range dispersion forces. Here r²SCAN relaxes each crystal first and searches its magnetic orders. HSEsol then relaxes it again on a coarser k-mesh, and its energy is corrected to the usual mesh by the change that r²SCAN shows between the two. In HSE06, where we tested it, that leaves an error of about 2 meV per atom in an insulator, and up to 20 in a metal. Where both functionals give a crystal no moments and a gap of over 0.15 eV, and r²SCAN shows that the coarser mesh displaces its structure, that is corrected in the same way.", "caveats": ["HSEsol keeps HSE06's screening length, which HSE06's authors chose partly by its agreement with 13 solids' measured band gaps, and this crystal may have been among them."]}, "structure": {"cell": {"a": 5.233, "b": 5.116, "c": 7.577, "beta": 99.11}, "sites": [["Cd", "2a", 0, 0, 0], ["P", "4e", 0.2612, 0.2118, 0.7524], ["P", "4e", 0.3982, 0.6032, 0.0995]], "relaxed_in": "HSEsol", "starting_structure": "a measured one from the Crystallography Open Database", "before_relaxation": {"space_group": "P2_1/c", "cell": {"a": 5.27, "b": 5.19, "c": 7.66, "beta": 99.47}, "sites": [["Cd", "2a", 0, 0, 0], ["P", "4e", 0.259, 0.205, 0.75], ["P", "4e", 0.398, 0.603, 0.097]]}}, "values": {"volume_Å3_per_atom": 20.03, "density_g_per_cm3": 3.92, "formation_energy_eV_per_atom": -0.119, "band_gap_eV": 0.81, "least_direct_gap_eV": 1.0, "magnetic_order": "none"}, "measured": ["Measured at an unlisted temperature: a = 5.270 Å, b = 5.190 Å, c = 7.660 Å and β = 99.47° (Krebs et al., Zeitschrift für anorganische und allgemeine Chemie 285, 15, 1956; COD 1537549). The relaxed volume is 3.1% smaller. In the measured cell, the relaxed fractional coordinates put every atom within 0.05 Å of its measured place."], "notes_on_the_results": {"notes": ["Relaxed CdP₄: space group P2_1/c, 10 atoms in the primitive cell, 20.03 Å³ per atom, 3.92 g/cm³", "Neighbours: Cd has 6 P (2 at 2.62, 2 at 2.72 and 2 at 2.92 Å) [CdP₆ octahedron, uneven bonds, angles 86 to 94°]. P1 has 2 P at 2.17 Å (107° apart) and 2 Cd at 2.62 and 2.72 Å. P2 has 3 P (2 at 2.17 and 1 at 2.24 Å) and 1 Cd at 2.92 Å.", "Formation energy: −0.119 eV per atom, from hcp Cd (space group P6_3/mmc) and black P (space group Cmce; measured enthalpies usually start from red P or else from white P, which lies higher).", "Magnetism: no moments.", "r²SCAN had relaxed the crystal to 20.69 Å³ per atom.", "Band gap (HSEsol): 0.81 eV, indirect, from Γ to a point near k = (0.12, 0, −0.21). At their nearest, the two edges' k-points lie 0.21 Å⁻¹ apart. The least direct gap is 1.00 eV, at a point near k = (0.04, 0, −0.01). On this structure r²SCAN's gap is 0.48 eV, and its least direct gap is 0.68 eV. Here k is in the reciprocal axes of the conventional cell."]}, "run_times": {"this_calculation": ["r²SCAN single point, 5 runs (10 atoms): from 6 s (48 k-points) to 26 s (48 k-points, spin-polarised) on 4 vCPUs, summing to 80 s.", "r²SCAN relaxation (10 atoms, 90 k-points, 5 steps): 10 s on 16 vCPUs (AMD EPYC).", "HSEsol relaxation (10 atoms, 48 k-points, 5 steps): 2.1 min on 16 vCPUs (AMD EPYC).", "r²SCAN single point with band energies (10 atoms, 120 k-points, bands at 199 k-points): 7 s on 16 vCPUs (AMD EPYC).", "r²SCAN single point with band energies, 3 runs (10 atoms, 120 k-points): from 7 s (bands at 24 k-points) to 10 s (bands at 30 k-points) on 4 vCPUs, summing to 25 s.", "HSEsol single point with band energies (10 atoms, 72 k-points, bands at 3 k-points): 2.6 min on 16 vCPUs (Intel Xeon).", "Together these used 86 vCPU-minutes."]}}